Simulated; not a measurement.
{"material": "amorphous Sb₃₉Te₆₁", "nominal_atomic_percent": {"Sb": 39.0, "Te": 61.0}, "how_its_cells_were_made": "A learned potential (a NEP) cooled 6 melts of about 100 atoms (starting temperature 1200 K) at 2.1 to 6.3 K/ps, under 0.3 GPa, and another, PET-MAD, annealed them. VASP, in r²SCAN+rVV10 without spin, then relaxed each glass's atoms and volume at 0 K. The melts were cooled under a load, which was chosen to bring six trial glasses near their measured densities. So fast a quench leaves more disorder than a real glass has, and the composition may really crystallise or unmix.", "cell": "Number 6 of 6. One cell's values scatter about the glass's.", "atoms_in_the_cell": {"Sb": 40, "Te": 62}, "structure": {"method": "A learned potential's quench, last relaxed in r²SCAN+rVV10 by our DFT code.", "cubic_cell_side_angstrom": 15.389, "positions_angstrom": {"Sb": [[13.55, 11.52, 3.71], [1.25, 2.54, 4.51], [5.25, 1.74, 7.09], [9.84, 8.79, 12.25], [4.3, 9.42, 10.1], [4.41, 13.14, 7.25], [9.93, 9.48, 9.4], [9.43, 7.21, 3.45], [7.08, 13.1, 13.24], [12.66, 2.84, 4.85], [1.87, 8.7, 15.31], [13.49, 9.36, 14.78], [14.77, 12.85, 10.34], [7.11, 9.4, 6.45], [0.19, 8.87, 6.23], [8.7, 3.37, 5.45], [5.51, 3.59, 2.68], [14.12, 2.11, 10.83], [11.31, 7.58, 6.3], [10.51, 3.43, 9.79], [9.44, 11.52, 3.64], [6.53, 14.63, 10.29], [5.5, 9.39, 13.85], [12.05, 5.19, 12.87], [2.99, 4.77, 14.69], [11.26, 13.54, 12.23], [2.05, 6.03, 7.43], [14.98, 1.62, 1.24], [2.95, 12.95, 15.25], [5.28, 1.13, 14.67], [8.2, 4.14, 14.24], [0.54, 13.12, 6.14], [0.19, 6.1, 12.21], [9.73, 7.42, 0.55], [5.17, 5.22, 9.99], [0.79, 1.42, 8.73], [2.11, 6.5, 3.56], [11.62, 14.98, 2.22], [3.87, 14.77, 3.36], [2.39, 10.66, 3.66]], "Te": [[7.64, 10.91, 14.94], [13.16, 4.61, 9.78], [7.54, 2.25, 0.94], [11.72, 13.33, 4.8], [6.97, 3.6, 8.41], [11.11, 2.53, 12.45], [3.85, 8.4, 4.72], [12.68, 8.65, 12.19], [4.4, 1.14, 10.28], [5.12, 12.42, 4.59], [11.52, 9.78, 2.81], [8.32, 7.47, 8.19], [11.5, 11.82, 14.62], [0.37, 8.97, 2.36], [10.86, 4.85, 0.22], [14.35, 14.63, 8.02], [2.12, 11.43, 7.73], [9.12, 13.9, 1.45], [1.46, 13.62, 2.21], [7.58, 9.26, 3.01], [0.4, 10.68, 13.81], [7.16, 15.05, 7.48], [15.18, 4.17, 2.59], [14.24, 14.47, 12.47], [8.02, 1.17, 11.6], [0.41, 3.32, 12.83], [12.3, 8.03, 8.88], [0.54, 7.97, 8.89], [13.38, 13.09, 0.79], [5.26, 3.91, 13.27], [6.13, 11.08, 8.61], [10.33, 2.64, 3.18], [8.93, 15.09, 14.17], [14.96, 6.66, 14.93], [2.57, 4.15, 9.47], [2.55, 15.31, 6.06], [2.36, 0.28, 13.79], [12.08, 12.07, 9.92], [11.33, 0.81, 9.06], [2.88, 6.87, 12.56], [10.88, 1.08, 6.33], [7.25, 5.61, 4.31], [9.57, 5.99, 11.75], [3.36, 2.11, 1.14], [3.57, 4.34, 5.02], [14.28, 0.5, 3.81], [10.93, 4.78, 6.69], [3.98, 6.47, 1.4], [13.64, 10.86, 6.62], [2.41, 14.8, 11.11], [4.22, 11.43, 12.33], [12.51, 1.63, 0.05], [9.32, 11.12, 6.47], [8.8, 12.25, 11.12], [6.39, 1.38, 4.34], [5.44, 13.96, 0.88], [7.15, 6.57, 15.27], [3.98, 10.48, 1.35], [6.49, 8.21, 11.45], [13.84, 6.88, 5.18], [4.65, 7.12, 7.92], [15.2, 3.37, 6.87]]}}, "density": {"method": "The volume that VASP's r²SCAN+rVV10 gave after the learned potential's quench.", "known_error": "It was about 4% under the measured density in 32 chalcogenide glasses and films.", "g_per_cm3": 5.82}, "thermal_conductivity": {"method": "Calculated by the harmonic theory of Allen and Feldman, in r²SCAN+rVV10 without spin, by our plane-wave PAW DFT code. That relaxed the cell's atoms again at its volume, to 0.003 eV/Å, and found its force constants by perturbation theory, at 300 eV and Γ. They were interpolated to 4×4×4 wavevectors, with the long-ranged forces of the Born charges. A mode's diffusivity sums its couplings to the others by the heat flux, and we gave that sum's delta function a Gaussian's standard deviation of 0.26 meV, which is four spacings of the lower half of the modes. The modes have Bose–Einstein statistics, and the structure is frozen at every temperature. Anharmonicity, the long free paths of sound waves, any electrons' heat and a film's interfaces are left out.", "known_error": "It usually reads low, and it failed its check on changes. For about 35 chalcogenide glasses and films at room temperature, it gave a median of about 0.75 of the measured value, and 0.6 to 1.15 for eight in ten. Most bulk selenides read about 0.7, as did Ge₂Sb₂Te₅, the best-measured film, while one laboratory's films and two Te-rich glasses mostly read high. It followed the changes among bulk Ge–Ga–Se glasses, but among like tellurides it did worse than assuming none. Other temperatures are unchecked, and many such glasses soften or crystallise below 600 K.", "at_300_k_w_per_m_k": 0.155, "along_x_y_and_z_at_300_k_w_per_m_k": [0.151, 0.159, 0.154], "by_temperature_w_per_m_k": {"100 K": 0.144, "150 K": 0.151, "200 K": 0.153, "250 K": 0.154, "300 K": 0.155, "400 K": 0.155, "500 K": 0.156, "600 K": 0.156}}, "dielectric_response": {"method": "Perturbation theory in r²SCAN+rVV10 by our DFT code, on one shifted k-point, with the ions' part from the harmonic modes at Γ. One soft mode can dominate that part in a cell.", "known_error": "These weren't checked against measurements, and defect levels in a quenched cell's gap can inflate them. In 99 chalcogenide cells the electronic constant was a median 6% above that of a method in VASP, and the static one 9%. In this cell, the program warned that the k-points may be too few for this response.", "electronic_dielectric_constant": 20.4, "static_dielectric_constant": 49.1, "mean_born_charges_e": {"Sb": 3.44, "Te": -2.22}}, "notes_on_the_results": {"remarks": ["6 of the 6 melts showed Bragg peaks at first, and ended amorphous only when cooled again, faster."]}, "run_times": ["r²SCAN+rVV10 relaxation, perturbation theory with a field and Allen–Feldman sums in our DFT code (102 atoms): 3,683 s on 16 vCPUs (AMD EPYC)."]}